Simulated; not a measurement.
{"formula": "Hg2CdZnS4", "space_group": "I-42m", "property": "vacancy", "of": {"defect": "Hg vacancy", "charge": 0}, "method": {"name": "r²SCAN supercell, relaxed in a fixed cell", "program": "dft", "known_error": "In 25 pure metals the vacancy's energy was 0.3 eV from the measured one on average and up to 1.1 eV off, and five vacancies other than O's in compounds with a gap were 0.2 to 1.1 eV too low; no alloy or metallic compound was checked, and of magnetic compounds only two oxides, whose O vacancies were 0.3 and 0.9 eV too high."}, "notes": ["It is in a supercell of 64 atoms that repeats every 11.6 Å.", "In the compound the chemical potential of Hg is at most its element's, and wherever it is lower, the vacancy costs less by as much.", "Only the neutral defect was calculated, though in a crystal with a gap a charged one may cost less.", "The values leave out spin–orbit coupling."], "caution": "Some of these results are doubtful; see the notes after them.", "values": {"formation_energy_with_its_atom_put_in_its_element_eV": 2.49, "element_as": "solid Hg (space group R-3m)", "change_of_net_moment_muB": 0.0}, "structure": {"cell": {"a": 5.783, "c": 11.514}, "sites": [["Hg", "4d", 0, 0.5, 0.25], ["Cd", "2a", 0, 0, 0], ["Zn", "2b", 0, 0, 0.5], ["S", "8i", 0.2349, 0.2349, 0.3835]], "relaxed_in": "r²SCAN", "starting_structure": "a calculated one from the Alexandria database"}, "ground_state": {"method": "r²SCAN", "program": "dft", "energy_above_hull_meV_per_atom": 24, "magnetic_order": "none"}, "notes_on_the_results": {"notes": ["With no atom moved, it would take 3.19 eV in a run without spin, and perhaps far less with spin.", "Relaxing moves the nearest atoms: 4 S by 0.20 to 0.60 Å inwards. The only distance that shortens by 0.4 Å or more, to under 3.6 Å, is S–S, from 4.10 to 2.12 Å.", "The crystal's gap in r²SCAN is 0.76 eV, and the vacancy leaves no level deep in it, and no free electrons or holes.", "A learned potential (PET-OMat) gave DFT its first guess. It also pushed the atoms around this vacancy to look for other minima, and the lowest that it reached in that way led DFT to the form that counts. Such a search can miss a still lower one. Two further starting structures for DFT had a new bond between two of the vacancy's anions. Those gave no clearly lower form. Also relaxed: the same site from its first guess, 0.21 eV higher (its largest move is Hg's 0.21 Å); the same site from a starting structure with bonded anions, 0.24 eV higher (its largest move is S's 1.29 Å and its shortest new contact is S–S at 2.10 Å).", "The remaining notes are on the crystal's structure and ground state.", "Without spin–orbit coupling, a narrow gap in r²SCAN of a compound of Sb, Te, Hg or Tl can be too wide as well as too narrow."]}, "run_times": {"this_property": ["The learned potential PET-OMat, relaxations of a supercell with a vacancy (63 atoms, 1 defect position): 55 s on 16 vCPUs (AMD EPYC).", "r²SCAN relaxation in a fixed cell, 5 runs (9 k-points): from 32 s (63 atoms, 4 steps) to 67 s (63 atoms, 7 steps) on 16 vCPUs (AMD EPYC), summing to 4.8 min.", "r²SCAN single point, 10 runs (63 atoms): from 20 s (9 k-points) to 67 s (9 k-points, spin-polarised) on 16 vCPUs (AMD EPYC), summing to 8.3 min.", "r²SCAN single point (8 atoms, 72 k-points): 10 s on 4 vCPUs (AMD EPYC).", "Together these used 3.7 vCPU-hours.", "Its runs, timed or not, include those on the perfect crystal, but not any shared ones behind its element's energy."]}}